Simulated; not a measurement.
{"material": "HfO2 with Ce on 12.5% of the cation sites, as a (001) film at 0% biaxial strain", "series": ["HfO2 with n Ce on cation sites, in a cell of 32 formula units, as a (001) film at 0% strain: the number n changes", "Fluorite oxides with 4 Ce on cation sites, in a cell of 32 formula units, as a (001) film at 0% strain: the host changes", "HfO2 with 4 X on cation sites, in a cell of 32 formula units, as a (001) film at 0% strain: the element X changes", "HfO2 with 4 Ce on cation sites, in a cell of 32 formula units, as a (001) film: the strain changes"], "method": "Plane-wave PAW DFT in our DFT code, with static nuclei, in a neutral periodic cell of 32 formula units, Hf28Ce4O64. Structures were searched with the learned potential PET-MAD, which also proposed the steps, and relaxed on r²SCAN+rVV10's forces at the k-point (¼, ¼, ¼). Values in r²SCAN, PBEsol and LDA are each relaxed again in that functional, on its own lattice, and HSE06's are single points on the r²SCAN+rVV10 structures. Energies, gaps and charges are taken on four k-points that include Γ, after a search for lower electronic states, which also tries spin in the main method, and in the others if the gap is narrow. A gap is between the last filled and the first empty level there, a defect's included. The smooth cutoff is centred at 570 eV, or 510 eV in HSE06. The film is a bulk cell with no surfaces, whose plane is held at this strain from the same composition's stress-free polar phase (positive is tensile). It can stretch and shear out of that plane. The polar phase's long axis is a, its polar and spacer layers alternate along b, and its polar axis is c. Space groups are those of the pure oxides. The starting state was tested for a plateau by relaxing its atoms further, towards 0.001 eV/Å, and then its cell if they moved, and any fall of over 0.5 meV per formula unit was kept. The reversed states and any minimum on a route weren't tested so. The cations are in one fixed quasi-random arrangement. Coordinations are Hoppe's effective ones, with their weighted bond lengths. The dopants' and vacancies' sites aren't searched again in the reversed state, so it can differ in energy. Uniform reversal is a climbing elastic band on which the rows of anions along c are held in step, as is the ions' net shift along a and b. The atoms are otherwise free. A barrier is its top over the starting state. That top wasn't tested for a second unstable direction, so a lower way may lie beside it. The polarisation is half the charge that a reversal moves along c, by Berry phases. Those phases, and the images' and the reversed state's energies, are at (¼, ¼, ¼). The steepest slope is the field along c at which the band's own path would run downhill throughout. Nothing is relaxed in a field, so it only estimates the intrinsic coercive field. Real films switch by nuclei and moving walls, at lower fields. The free path holds no atoms, and its barrier depends on the cell's size. It was searched with PET-MAD, on which its way between the saddles rests. The other methods have only the saddle that is highest in the main one.", "known_errors": ["The checks against measurements give mean differences, for r²SCAN+rVV10 unless another method is named. Our marks were set beforehand. A value's is in brackets, and changes between compositions or stresses have to be within 50% of their size, with 80% going the right way.", "The polarisation by the tetragonal route, against spontaneous ones inferred from Y-doped HfO2 films: 12% off on 3 values (mark 20%). This met our marks.", "That polarisation, against √3 times the remanent one of (111) HfO2 films with Ce, Y or Zr: 2.1 times as large on 5 values (mark 20%); the changes are 46% off; 2 of 2 go the right way. This missed our marks. A remanent value counts only the part of a film that is polar and switches.", "The steepest slope of a uniform reversal's energy against its polarisation, on the route where it's least, against the coercive fields along c of (111) HfO2 films with Ce, Y or Zr: 7.7 times as large on 5 values (mark 50%). This missed our marks. Films switch by nuclei and moving walls.", "Barriers have no measured values. Other dopants weren't checked, nor the effects of vacancies or strain.", "VASP's r²SCAN+rVV10 differs by 4% on 22 barriers (of 74 meV per formula unit on average).", "In undoped crystals, on 24 barriers (of 106 meV per formula unit on average), the differences from the RPA are 5% for r²SCAN+rVV10, 7% for r²SCAN, 5% for PBEsol, 9% for LDA and 12% for HSE06.", "The free path is searched twice, the second time harder, and the lower sound one is kept. ", "Our DFT code warns that the Berry phases' mesh is coarse, but 2×2×4 k-points changed 15 polarisations by 0.3% at most.", "Another quasi-random arrangement of the dopants changed 48 uniform barriers by 11% on average, and 37 meV per formula unit at most."], "starting_state": {"r²SCAN+rVV10": {"a_b_c_A": [5.272, 5.073, 5.105], "angles_deg": [89.6, 90.0, 90.0], "volume_per_cation_site_A3": 34.14, "by_element": {"Ce": {"coordination": 6.7, "bond_A": 2.268, "bader_charge_e": 2.41}, "Hf": {"coordination": 6.8, "bond_A": 2.136, "bader_charge_e": 2.73}, "O": {"coordination": 3.4, "bond_A": 2.146, "bader_charge_e": -1.34}}, "mean_anion_shifts_from_fluorite_A": {"tetragonal_along_a": 0.342, "polar_along_c": 0.267, "antipolar_along_c": 0.273}, "mean_stress_in_the_plane_GPa": 0.0}, "gap_eV": {"r²SCAN+rVV10": 2.3, "HSE06": 3.89}}, "uniform_reversal": {"by the tetragonal structure": {"motion": "The threefold oxygens go back through their fluorite sites, and the same layers end polar.", "barrier_meV_per_formula_unit": {"r²SCAN+rVV10": 62.7, "r²SCAN": 63.1, "PBEsol": 56.0, "LDA": 52.4, "HSE06": 58.7}, "polarisation_uC_per_cm2": {"r²SCAN+rVV10": 48.8, "r²SCAN": 46.7, "PBEsol": 48.7, "LDA": 50.6}, "steepest_slope_as_a_field_there_and_back_MV_per_cm": {"r²SCAN+rVV10": [14.3, 13.8], "r²SCAN": [14.1, 13.7], "PBEsol": [13.3, 12.8], "LDA": [12.9, 12.3]}, "reversed_state's_energy_meV_per_formula_unit": {"r²SCAN+rVV10": 3.6, "r²SCAN": 3.6, "PBEsol": 3.4, "LDA": 3.8}, "r²SCAN+rVV10": {"band": "It began as a straight one by the undistorted tetragonal structure, since a band by way of the relaxed tetragonal minimum was higher.", "anions'_mean_travel_against_the_cations_A": 0.538, "effective_charge_of_an_anion_over_that_travel_e": -1.93, "images": {"charge_switched_uC_per_cm2": [0.0, 6.3, 12.7, 19.4, 27.0, 35.6, 49.2, 63.1, 70.5, 78.0, 84.9, 91.2, 97.5], "energy_meV_per_formula_unit": [0.0, 7.0, 24.3, 44.1, 58.2, 62.4, 60.9, 62.6, 59.5, 46.3, 27.0, 10.4, 3.6], "largest_force_left_eV_per_A": 0.03}}, "top": {"r²SCAN+rVV10": {"a_b_c_A": [5.272, 5.073, 5.102], "angles_deg": [90.4, 89.9, 90.0], "volume_per_cation_site_A3": 34.11, "by_element": {"Ce": {"coordination": 7.3, "bond_A": 2.287, "bader_charge_e": 2.42}, "Hf": {"coordination": 6.3, "bond_A": 2.13, "bader_charge_e": 2.73}, "O": {"coordination": 3.2, "bond_A": 2.146, "bader_charge_e": -1.35}}, "mean_anion_shifts_from_fluorite_A": {"tetragonal_along_a": 0.281, "polar_along_c": -0.074, "antipolar_along_c": -0.051}, "mean_stress_in_the_plane_GPa": 0.1}, "gap_eV": {"r²SCAN+rVV10": 2.55, "HSE06": 4.06}}}, "with the layers changing roles": {"motion": "The spacer layers turn polar as the polar ones turn into spacers. Halfway is the Pbcn structure, or the tetragonal one where the antipolar shift vanishes.", "barrier_meV_per_formula_unit": {"r²SCAN+rVV10": 62.6, "r²SCAN": 62.9, "PBEsol": 55.6, "LDA": 52.1, "HSE06": 58.3}, "polarisation_uC_per_cm2": {"r²SCAN+rVV10": 48.7, "r²SCAN": 46.6, "PBEsol": 48.6, "LDA": 50.5}, "steepest_slope_as_a_field_there_and_back_MV_per_cm": {"r²SCAN+rVV10": [14.3, 13.1], "r²SCAN": [13.6, 13.1], "PBEsol": [13.2, 12.3], "LDA": [13.1, 11.8]}, "reversed_state's_energy_meV_per_formula_unit": {"r²SCAN+rVV10": 6.4, "r²SCAN": 6.3, "PBEsol": 5.7, "LDA": 6.3}, "antipolar_shift_near_halfway_A": {"r²SCAN+rVV10": 0.02, "r²SCAN": 0.01, "PBEsol": 0.01, "LDA": 0.01}, "r²SCAN+rVV10": {"anions'_mean_travel_against_the_cations_A": 0.538, "effective_charge_of_an_anion_over_that_travel_e": -1.93, "images": {"charge_switched_uC_per_cm2": [0.0, 5.1, 8.8, 13.0, 19.8, 36.3, 46.5, 62.5, 72.6, 79.4, 85.3, 90.7, 97.4], "energy_meV_per_formula_unit": [0.0, 4.7, 13.3, 25.8, 45.0, 62.4, 60.9, 62.5, 57.0, 43.6, 27.5, 13.8, 6.4], "largest_force_left_eV_per_A": 0.06}}, "top": {"r²SCAN+rVV10": {"a_b_c_A": [5.272, 5.073, 5.102], "angles_deg": [89.9, 89.7, 90.0], "volume_per_cation_site_A3": 34.11, "by_element": {"Ce": {"coordination": 7.2, "bond_A": 2.286, "bader_charge_e": 2.41}, "Hf": {"coordination": 6.3, "bond_A": 2.13, "bader_charge_e": 2.73}, "O": {"coordination": 3.2, "bond_A": 2.145, "bader_charge_e": -1.35}}, "mean_anion_shifts_from_fluorite_A": {"tetragonal_along_a": 0.282, "polar_along_c": -0.071, "antipolar_along_c": 0.052}, "mean_stress_in_the_plane_GPa": 0.1}, "gap_eV": {"r²SCAN+rVV10": 2.56, "HSE06": 4.09}}}, "across the cation planes": {"motion": "The threefold oxygens go on through a plane of cations, by the Pbcm structure. That moves charge the opposite way to the other two routes.", "barrier_meV_per_formula_unit": {"r²SCAN+rVV10": 164.0, "r²SCAN": 177.2, "PBEsol": 166.1, "LDA": 163.8, "HSE06": 193.6}, "polarisation_uC_per_cm2": {"r²SCAN+rVV10": 71.4, "r²SCAN": 72.7, "PBEsol": 71.6, "LDA": 71.8}, "steepest_slope_as_a_field_there_and_back_MV_per_cm": {"r²SCAN+rVV10": [16.2, 16.1], "r²SCAN": [17.0, 17.0], "PBEsol": [16.7, 16.7], "LDA": [17.1, 17.3]}, "reversed_state's_energy_meV_per_formula_unit": {"r²SCAN+rVV10": -0.3, "r²SCAN": -0.3, "PBEsol": -0.3, "LDA": -0.3}, "r²SCAN+rVV10": {"anions'_mean_travel_against_the_cations_A": 0.741, "effective_charge_of_an_anion_over_that_travel_e": -2.05, "images": {"charge_switched_uC_per_cm2": [0.0, 7.6, 17.4, 32.0, 50.6, 71.2, 91.9, 110.4, 125.0, 135.1, 142.7], "energy_meV_per_formula_unit": [0.0, 8.5, 35.9, 85.1, 140.0, 163.8, 139.9, 85.8, 36.5, 8.5, -0.3], "largest_force_left_eV_per_A": 0.04}}, "top": {"r²SCAN+rVV10": {"a_b_c_A": [5.272, 5.073, 4.99], "angles_deg": [89.6, 90.1, 90.0], "volume_per_cation_site_A3": 33.37, "by_element": {"Ce": {"coordination": 6.7, "bond_A": 2.276, "bader_charge_e": 2.4}, "Hf": {"coordination": 6.2, "bond_A": 2.117, "bader_charge_e": 2.72}, "O": {"coordination": 3.0, "bond_A": 2.12, "bader_charge_e": -1.34}}, "mean_anion_shifts_from_fluorite_A": {"tetragonal_along_a": 0.37, "polar_along_c": 0.623, "antipolar_along_c": 0.623}, "mean_stress_in_the_plane_GPa": 0.5}, "gap_eV": {"r²SCAN+rVV10": 2.22, "HSE06": 3.78}}}}, "easiest_uniform_route": {"r²SCAN+rVV10": "with the layers changing roles or by the tetragonal structure (within 2 meV)", "r²SCAN": "with the layers changing roles or by the tetragonal structure (within 2 meV)", "PBEsol": "with the layers changing roles or by the tetragonal structure (within 2 meV)", "LDA": "with the layers changing roles or by the tetragonal structure (within 2 meV)", "HSE06": "with the layers changing roles or by the tetragonal structure (within 2 meV)"}, "lowest_free_path_found": {"search": "PET-MAD relaxed 14 paths, towards 3 reversed states. The one that was kept, by its r²SCAN+rVV10 top, began as the route across the cation planes, taken by single rows of oxygen. It has 8 high summits in PET-MAD, of which r²SCAN+rVV10 refined 2.", "barrier_meV_per_formula_unit": {"r²SCAN+rVV10": 43.1, "r²SCAN": 43.4, "PBEsol": 40.5, "LDA": 43.6, "HSE06": 45.2}, "PET-MAD": {"deepest_well_on_the_way_under_both_polar_states_meV_per_formula_unit": 2}, "r²SCAN+rVV10": {"barrier_eV_per_cell": 1.38, "barrier_over_the_lowest_uniform_one": 0.69, "rows_of_oxygen_at_the_top": {"under a fifth of the way": 0, "on their way": 4, "over four fifths of the way": 4}}, "top": {"r²SCAN+rVV10": {"a_b_c_A": [5.272, 5.073, 5.11], "angles_deg": [87.6, 90.1, 90.0], "volume_per_cation_site_A3": 34.14, "by_element": {"Ce": {"coordination": 6.5, "bond_A": 2.259, "bader_charge_e": 2.41}, "Hf": {"coordination": 6.7, "bond_A": 2.134, "bader_charge_e": 2.73}, "O": {"coordination": 3.3, "bond_A": 2.141, "bader_charge_e": -1.34}}, "mean_anion_shifts_from_fluorite_A": {"tetragonal_along_a": 0.296, "polar_along_c": 0.877, "antipolar_along_c": 0.871}, "mean_stress_in_the_plane_GPa": 0.1}, "gap_eV": {"r²SCAN+rVV10": 2.35, "HSE06": 3.97}}}, "changes": {"from": "HfO2 with Ce on 12.5% of the cation sites, stress-free", "the barrier to uniform reversal by the tetragonal structure, in meV per formula unit": {"r²SCAN+rVV10": 2.2, "r²SCAN": 1.8, "PBEsol": 2.6, "LDA": 3.4, "HSE06": 2.2, "methods_agree_on_the_sign": "too close to tell"}, "the barrier to uniform reversal with the layers changing roles, in meV per formula unit": "Not compared, as the two cases' bands pass by different structures halfway.", "the barrier to uniform reversal across the cation planes, in meV per formula unit": {"r²SCAN+rVV10": 2.2, "r²SCAN": 2.8, "PBEsol": 2.3, "LDA": 2.1, "HSE06": 2.3, "methods_agree_on_the_sign": "yes"}, "the barrier on the lowest free path found, in meV per formula unit": {"r²SCAN+rVV10": -14.7, "PBEsol": -10.4, "LDA": -2.3, "HSE06": -9.0, "methods_agree_on_the_sign": "yes among these, but there is no value in r²SCAN", "note": "The other case's record lists a doubt on this. The two paths lead to different reversed states, by different routes, which the methods can rank differently. The two paths differ in kind, as only one has its rows in step at its top."}, "the polarisation that reverses by the tetragonal structure, in μC/cm²": {"r²SCAN+rVV10": -0.1, "r²SCAN": -0.2, "PBEsol": -0.1, "LDA": -0.1, "methods_agree_on_the_sign": "too close to tell"}, "the polarisation that reverses across the cation planes, in μC/cm²": {"r²SCAN+rVV10": 0.2, "r²SCAN": 0.2, "PBEsol": 0.2, "LDA": 0.2, "methods_agree_on_the_sign": "too close to tell"}}, "r²SCAN+rVV10_structure_at_the_top_with_the_layers_changing_roles": {"cell_A": [[10.545, 0.0, 0.0], [0.0, 10.146, 0.0], [0.047, 0.024, 10.203]], "fractional_positions": {"Ce": "0.9979 0.0000 0.0193; 0.2461 0.4991 0.2655; 0.5031 0.4984 0.5180; 0.4954 0.7528 0.7730", "Hf": "0.0051 0.0018 0.5235; 0.9953 0.2553 0.2778; 0.9981 0.2578 0.7711; 0.9992 0.5020 0.0196; 0.0034 0.5020 0.5254; 0.9938 0.7532 0.2739; 0.9973 0.7482 0.7678; 0.2459 0.9987 0.2715; 0.2455 0.0008 0.7720; 0.2515 0.2502 0.0150; 0.2558 0.2485 0.5203; 0.2450 0.5026 0.7707; 0.2540 0.7580 0.0243; 0.2501 0.7541 0.5235; 0.5095 0.9964 0.0243; 0.5049 0.0026 0.5177; 0.4956 0.2424 0.2648; 0.4954 0.2509 0.7730; 0.5069 0.4921 0.0258; 0.4958 0.7544 0.2718; 0.7496 0.0047 0.2752; 0.7445 0.9996 0.7715; 0.7548 0.2539 0.0268; 0.7577 0.2567 0.5275; 0.7500 0.5029 0.2747; 0.7439 0.4973 0.7764; 0.7525 0.7465 0.0234; 0.7562 0.7580 0.5215", "O": "0.1585 0.1224 0.1367; 0.0914 0.1164 0.3812; 0.1597 0.1155 0.6300; 0.1016 0.1251 0.8775; 0.0950 0.3697 0.1423; 0.1409 0.3655 0.4024; 0.1003 0.3763 0.6487; 0.1511 0.3737 0.8961; 0.1465 0.6224 0.1239; 0.0941 0.6259 0.3908; 0.1485 0.6222 0.6363; 0.0879 0.6121 0.8770; 0.1071 0.8684 0.1523; 0.1522 0.8753 0.3990; 0.0991 0.8726 0.6457; 0.1475 0.8671 0.8911; 0.4044 0.1230 0.1352; 0.3438 0.1266 0.3867; 0.4118 0.1347 0.6319; 0.3424 0.1421 0.8768; 0.3581 0.3692 0.1340; 0.3951 0.3659 0.3890; 0.3461 0.3732 0.6476; 0.4040 0.3877 0.8889; 0.4072 0.6295 0.1352; 0.3519 0.6396 0.3895; 0.3854 0.6286 0.6402; 0.3360 0.6349 0.8903; 0.3521 0.8736 0.1525; 0.4041 0.8811 0.3961; 0.3476 0.8848 0.6423; 0.3885 0.8929 0.9038; 0.6538 0.1149 0.1348; 0.5944 0.1181 0.3821; 0.6616 0.1213 0.6350; 0.5909 0.1155 0.8838; 0.6020 0.3638 0.1459; 0.6542 0.3705 0.3943; 0.6096 0.3683 0.6530; 0.6510 0.3681 0.8990; 0.6577 0.6105 0.1333; 0.6048 0.6260 0.3789; 0.6571 0.6256 0.6411; 0.6000 0.6124 0.8931; 0.6004 0.8644 0.1418; 0.6534 0.8744 0.3923; 0.6068 0.8799 0.6389; 0.6495 0.8740 0.8991; 0.8959 0.1398 0.1459; 0.8432 0.1368 0.3900; 0.9121 0.1425 0.6336; 0.8429 0.1302 0.8872; 0.8486 0.3860 0.1434; 0.8995 0.3865 0.3951; 0.8539 0.3883 0.6457; 0.8990 0.3750 0.8967; 0.9046 0.6355 0.1370; 0.8466 0.6378 0.3852; 0.9030 0.6400 0.6318; 0.8449 0.6236 0.8907; 0.8461 0.8768 0.1490; 0.9026 0.8846 0.3943; 0.8512 0.8901 0.6396; 0.8901 0.8687 0.8875"}}, "run_times": ["tighter r²SCAN+rVV10 relaxations of the phases in our DFT code, 6 runs (96 atoms): 76 to 124 s each on 8 vCPUs (AMD EPYC 9755, Intel Xeon).", "one route's r²SCAN+rVV10 relaxations and elastic bands in our DFT code, with starts and steps from PET-MAD, 4 runs (96 atoms): 719 to 1,486 s each on 8 vCPUs (AMD EPYC 9755).", "a search for paths with PET-MAD, and its r²SCAN+rVV10 saddles in our DFT code, 2 runs (96 atoms): 850 to 1,793 s each on 16 vCPUs (Intel Xeon 6975P-C).", "r²SCAN+rVV10 single points in our DFT code, with a search for lower electronic states and Bader charges (96 atoms): 2,731 s on 8 vCPUs (AMD EPYC 9755).", "the phases, bands and saddle relaxed again in r²SCAN, in our DFT code, with steps from PET-MAD (96 atoms): 2,406 s on 8 vCPUs (AMD EPYC 9755).", "tighter r²SCAN relaxations of the phases in our DFT code (96 atoms): 466 s on 8 vCPUs (AMD EPYC 9755).", "r²SCAN single points in our DFT code, with a search for lower electronic states (96 atoms): 1,576 s on 8 vCPUs (AMD EPYC 9755).", "the phases, bands and saddle relaxed again in PBEsol, in our DFT code, with steps from PET-MAD (96 atoms): 1,888 s on 8 vCPUs (AMD EPYC 9755).", "tighter PBEsol relaxations of the phases in our DFT code (96 atoms): 273 s on 8 vCPUs (AMD EPYC 9755).", "PBEsol single points in our DFT code, with a search for lower electronic states (96 atoms): 738 s on 8 vCPUs (AMD EPYC 9755).", "the phases, bands and saddle relaxed again in LDA, in our DFT code, with steps from PET-MAD (96 atoms): 2,534 s on 8 vCPUs (AMD EPYC 9755).", "tighter LDA relaxations of the phases in our DFT code (96 atoms): 317 s on 8 vCPUs (AMD EPYC 9755).", "LDA single points in our DFT code, with a search for lower electronic states (96 atoms): 721 s on 8 vCPUs (AMD EPYC 9755).", "HSE06 single points in our DFT code, with a search for lower electronic states (96 atoms): 111 s on one H100.", "r²SCAN+rVV10 single points in our DFT code, with a search for lower electronic states and Berry phases (96 atoms): 2,961 s on 8 vCPUs (AMD EPYC 9755).", "r²SCAN single points in our DFT code, with a search for lower electronic states and Berry phases (96 atoms): 3,291 s on 8 vCPUs (AMD EPYC 9755).", "PBEsol single points in our DFT code, with a search for lower electronic states and Berry phases (96 atoms): 1,871 s on 8 vCPUs (AMD EPYC 9755).", "LDA single points in our DFT code, with a search for lower electronic states and Berry phases (96 atoms): 1,712 s on 8 vCPUs (AMD EPYC 9755)."]}